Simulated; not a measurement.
{"formula": "Li4CuP6O18", "space_group": "P1", "property": "relaxed structure and formation energy", "method": {"name": "r²SCAN+U (U = 3 eV on Cu)", "program": "dft", "known_error": "On oxides, oxysalts and halides of mono- and divalent Cu in our tests, each left out of the fit of its elements' energies, it missed measured formation enthalpies by 0.02 eV per atom on average. Its competing phases and elements may have used any of our builds. Put on one zero, their energies agreed within 0.13 meV per atom in nine of ten, but about one magnetic run in fifty ended in another state."}, "notes": ["The hull is built from a list of measured and predicted phases of these elements, in the same method. Most of those were relaxed by a learned potential and then loosely by DFT, which in a few left the potential's cell as it was.", "The energies of the metals with a U, and of O₂, F₂ and Cl₂, each have a shift that is fitted to measured formation enthalpies.", "A label such as Li1 counts that element's sites, in the structure's order.", "The formation energy is relative to bcc Li, Cu's fitted energy, black P (measured enthalpies usually start from red P or else from white P, which lies higher) and O₂'s fitted energy.", "In our tests on ten oxides and oxychlorides of divalent Cu, the gap in r²SCAN with a U missed measured ones by 0.4 eV on average, and was from 1.0 too narrow to 0.4 too wide.", "r²SCAN+U can choose the wrong magnetic order, or give one to a crystal that really has none."], "caution": "Some of these results are doubtful; see the notes after them.", "values": {"formation_energy_eV_per_atom": -2.371, "energy_above_hull_meV_per_atom": 37, "band_gap_eV": 2.46, "gap_is_direct": true, "least_direct_gap_eV": 2.46, "density_g_per_cm3": 2.4, "volume_Å3_per_atom": 13.48, "magnetic_order": "ferromagnetic", "kind_of_order_is_decided_in_this_method": false, "net_moment_μB_per_formula_unit": 1.0, "dimensions_of_bonding": 3, "is_polar": true, "nearest_neighbours_Å": {"P–O": 1.46, "Li–O": 1.8, "Cu–O": 1.9}, "neighbours": {"Li1 and Li3": "4 O at 1.92 to 2.13 Å [LiO₄, with angles of 85 to 135°]", "Li2 and Li4": "4 O at 1.80 to 2.03 Å [LiO₄, with angles of 84 to 141°]", "Cu": "4 O at 1.90 to 1.96 Å [CuO₄, with angles of 88 to 141°]", "P1, P2, P3, P4, P5 and P6": "4 O at 1.46 to 1.63 Å", "O1, O6, O12, O13, O16 and O18": "1 P at 1.48 to 1.49 Å and 2 Li at 1.93 to 2.13 Å", "O2 and O10": "1 P at 1.49 Å and 1 Cu at 1.90 to 1.91 Å (P–O–Cu 133 to 137°)", "O3, O7, O8, O9, O11 and O14": "2 P at 1.59 to 1.63 Å (123 to 135° apart)", "O4 and O5": "1 P at 1.51 Å, 1 Cu at 1.92 to 1.96 Å and 1 Li at 1.98 to 2.03 Å", "O15 and O17": "1 P at 1.46 to 1.47 Å and 1 Li at 1.80 to 1.92 Å"}, "shortest_distances_of_other_pairs_Å": {"Li–Li": 2.8, "Li–Cu": 2.84}, "lowest_mixture_of_other_formulas": [{"formula": "LiPO3", "space_group": "P2/c", "share_of_atoms": 0.517, "formation_energy_eV_per_atom": -2.547}, {"formula": "LiCuP3O9", "space_group": "P2_12_12_1", "share_of_atoms": 0.483, "formation_energy_eV_per_atom": -2.259, "structure_is_from": "the Materials Project"}], "energy_above_that_mixture_meV_per_atom": 37}, "structure": {"cell": {"a": 7.273, "b": 7.503, "c": 8.052, "alpha": 100.55, "beta": 111.88, "gamma": 97.67}, "sites": [["Li", "1a", 0, 0, 0], ["Li", "1a", 0.0227, 0.7363, 0.2797], ["Li", "1a", 0.4887, 0.1087, 0.3372], ["Li", "1a", 0.7033, 0.0014, 0.6572], ["Cu", "1a", 0.2161, 0.6064, 0.5967], ["P", "1a", 0.172, 0.6423, 0.9756], ["P", "1a", 0.17, 0.0007, 0.7026], ["P", "1a", 0.2412, 0.4091, 0.2227], ["P", "1a", 0.4608, 0.3052, 0.7108], ["P", "1a", 0.569, 0.7069, 0.2702], ["P", "1a", 0.5917, 0.1171, 0.9946], ["O", "1a", 0.083, 0.7733, 0.0701], ["O", "1a", 0.0988, 0.6087, 0.7712], ["O", "1a", 0.1359, 0.4423, 0.0199], ["O", "1a", 0.1499, 0.5179, 0.3371], ["O", "1a", 0.1654, 0.8465, 0.5504], ["O", "1a", 0.2226, 0.2067, 0.2061], ["O", "1a", 0.2325, 0.192, 0.6571], ["O", "1a", 0.3562, 0.003, 0.8873], ["O", "1a", 0.4129, 0.7015, 0.063], ["O", "1a", 0.4422, 0.4976, 0.6966], ["O", "1a", 0.473, 0.5073, 0.2904], ["O", "1a", 0.5434, 0.8596, 0.4016], ["O", "1a", 0.5574, 0.2026, 0.6023], ["O", "1a", 0.5694, 0.3069, 0.9245], ["O", "1a", 0.6414, 0.1553, 0.1938], ["O", "1a", 0.7176, 0.0209, 0.9141], ["O", "1a", 0.767, 0.698, 0.2664], ["O", "1a", 0.9886, 1.0011, 0.7446]], "relaxed_in": "r²SCAN+U (U = 3 eV on Cu)", "before_relaxation": {"source": "a calculated one from the Alexandria database", "space_group": "P1", "cell": {"a": 7.295, "b": 7.615, "c": 8.213, "alpha": 100.78, "beta": 111.12, "gamma": 101.95}, "sites": [["Li", "1a", 0, 0, 0], ["Li", "1a", 0.0392, 0.7398, 0.2865], ["Li", "1a", 0.513, 0.1475, 0.3397], ["Li", "1a", 0.7191, 0.0346, 0.6587], ["Cu", "1a", 0.2224, 0.605, 0.6021], ["P", "1a", 0.1742, 0.6453, 0.9757], ["P", "1a", 0.1799, 0.0022, 0.7067], ["P", "1a", 0.2539, 0.4258, 0.2282], ["P", "1a", 0.4791, 0.3251, 0.7111], ["P", "1a", 0.5823, 0.7479, 0.2683], ["P", "1a", 0.6098, 0.1499, 0.9955], ["O", "1a", 0.0816, 0.771, 0.0641], ["O", "1a", 0.0988, 0.5971, 0.7717], ["O", "1a", 0.1397, 0.4473, 0.0262], ["O", "1a", 0.1615, 0.5267, 0.3426], ["O", "1a", 0.1774, 0.8429, 0.5619], ["O", "1a", 0.2385, 0.2239, 0.2121], ["O", "1a", 0.2467, 0.1909, 0.6535], ["O", "1a", 0.3659, 0.0258, 0.896], ["O", "1a", 0.4202, 0.7242, 0.0613], ["O", "1a", 0.4546, 0.5138, 0.6974], ["O", "1a", 0.4899, 0.5428, 0.2925], ["O", "1a", 0.5545, 0.8984, 0.3964], ["O", "1a", 0.5829, 0.2368, 0.6057], ["O", "1a", 0.5914, 0.3361, 0.9233], ["O", "1a", 0.6681, 0.1999, 0.1943], ["O", "1a", 0.7286, 0.0528, 0.9125], ["O", "1a", 0.7841, 0.7581, 0.2637], ["O", "1a", 0.9926, 0.9953, 0.7427]]}}, "notes_on_the_results": {"notes": ["DFT reaches this structure both by itself and after a learned potential has taken the relaxation's first steps. No distortion of lower symmetry was looked for, except any that an order of spins or orbitals brings, so the crystal may be unstable against one.", "The crystal's relaxation moved far from the starting structure.", "Through its 4 O, each Li shares edges with 0 to 2 Li and 0 to 1 Cu, and corners with 0 to 2 Li (Li–O–Li 110 to 111°) and 4 P. Through its 4 O, Cu shares an edge with 1 Li, and corners with 4 P. Through their 4 O, P1 and P4 each share corners with 2 Li, 1 Cu and 2 P (P–O–P 123 to 128°). Through their 4 O, P2 and P3 each share corners with 3 Li, 1 Cu and 2 P (P–O–P 123 to 135°). Through their 4 O, P5 and P6 each share corners with 3 Li and 2 P (P–O–P 123 to 135°).", "Another structure of this formula, one from the Materials Project in space group C2/c, is level with the crystal, and its volume is about 19% smaller.", "The magnetic order is undecided, since the lowest states are too close to rank with confidence. The spins lie 7.3 Å or more apart and hardly couple, so they would be paramagnetic at all but the lowest temperatures.", "Occupations of the d shells' natural orbitals, out of 1 for each spin, with U = 3 eV on Cu: Cu, majority 1.00, 0.99 × 4 and minority 1.00, 0.99 × 3, 0.26.", "The electrons with a U may settle in several states, and this is the lowest that a search found in this cell.", "The band gap is direct, at the zone-boundary point k = (0.5, −0.5, 0). Both edges of the gap belong to the minority spin. The valence bands are as high at the zone-boundary point k = (0.5, 0, −0.5), to within 0.01 eV. Here k is in the reciprocal axes of the conventional cell."]}, "run_times": {"relaxation_and_ground_state": ["The learned potential PET-MAD, first guess at the structure, which DFT may not use (29 atoms): 28 s on 4 vCPUs (AMD EPYC).", "r²SCAN+U single point, 24 runs: from 13 s (29 atoms, 36 k-points, light settings) to 2.1 min (29 atoms, 120 k-points, spin-polarised) on 16 vCPUs (Intel Xeon), summing to 14 min.", "r²SCAN+U search for the lowest filling of the orbitals, 3 runs (29 atoms, 8 k-points, spin-polarised, light settings): 42 to 48 s each on 4 vCPUs (Intel Xeon), summing to 2.3 min.", "r²SCAN+U relaxation, 3 runs (29 atoms, spin-polarised): from 40 s (18 k-points, 6 steps) to 1.7 min (36 k-points, 10 steps) on 16 vCPUs (Intel Xeon), summing to 3.9 min.", "r²SCAN+U single point with band energies, 2 runs (29 atoms, 120 k-points, spin-polarised): 2.2 min (bands at 125 k-points) and 2.2 min (bands at 37 k-points) on 16 vCPUs (Intel Xeon).", "Together these used 6.2 vCPU-hours."]}}